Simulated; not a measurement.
{"material": "amorphous Ge₁₉In₁₆As₅Se₆₀", "family": "selector and phase-change alloys", "design": {"base": "Se", "second": "As", "second_percent": 5, "third": "In", "third_percent": 16, "fourth": "Ge", "fourth_percent": 19}, "nominal_atomic_percent": {"As": 5.0, "Ge": 19.0, "In": 16.0, "Se": 60.0}, "method": "One cell of this glass, which learned potentials quenched from the melt and DFT then relaxed. One cell's values scatter about the glass's. The melts were cooled under a load, which was chosen to bring six trial glasses near their measured densities. So fast a quench leaves more disorder than a real glass has, and the composition may really crystallise or unmix. VASP then calculated the cells in r²SCAN+rVV10 at one k-point, without spin. A learned potential proposes how the ions follow a strain or a field, and directions in which it slides are pinned. That can leave one cell's modulus a fifth too high. The moduli are Voigt's averages, an upper bound. Neighbours are counted within 0.4 Å of the sum of their covalent radii but not across four-membered rings, and their means are over the atoms. The mean bond length averages each kind of bond's median. The formation energy is from the elements' crystals and molecules, with no correction. The electrons' responses are plain r²SCAN's. The spectrum is of independent electrons on a finer mesh, with the empty bands raised by HSE06's shift. Tauc's line is fitted where α is 100,000 to 400,000 per cm. The index is at 1550 nm, from that spectrum alone. The index leaves out the defects' absorption, below the Tauc gap or under 0.25 eV in r²SCAN. A nearly gapless cell's index can be a fifth from the others'.", "check_against_measurements": {"summary": "Against measurements on chalcogenide films and glasses, this method's mean error, and its root-mean-square error in a change, were: density 3% low and 4% (32 cases, and 1 with no value); Young's modulus 14% low and 20% (32 cases); index 7% high and 11% (18 cases); dielectric constant κ 4% high and 24% (8 cases, and 2 with no value); Tauc gap 22% low and 29% (27 cases). Over amorphous materials of all sorts, they were 1% high and 2% for 50 bond lengths, and 1% high and 13% for 53 coordination numbers. Between like materials the Tauc gap did no better than predicting no change. There were too few cases to judge dielectric constant κ. No formation energy or thermal conductivity was compared.", "properties": {"density": {"bar": "met", "least_change_taken_as_resolved": "10%"}, "Young's modulus": {"bar": "missed, with an error in a change of 20%, against a bar of 13% and 44% for predicting no change", "least_change_taken_as_resolved": "22%"}, "refractive index": {"bar": "missed, with an error in a change of 11%, against a bar of 3.5% and 22% for predicting no change", "least_change_taken_as_resolved": "13%"}, "mean bond length": {"bar": "missed, with an error in a change of 2.7% among films, against a bar of 2% and 22% for predicting no change", "least_change_taken_as_resolved": "4%"}, "mean coordination number": {"bar": "missed, with an error in a change of 13% (15% among films), against a bar of 10% and 69% for predicting no change", "least_change_taken_as_resolved": "17%"}}, "failed": {"Tauc gap, between like materials": "an error in a change of 29%, against a bar of 9% and 24% for predicting no change"}}, "atoms_in_the_cell": {"As": 5, "Ge": 19, "In": 17, "Se": 61}, "density_g_per_cm3": 4.84, "youngs_modulus_gpa": 25.651, "mean_coordination": 3.039, "mean_bond_length_angstrom": 2.529, "formation_energy_ev_per_atom": -0.323, "bulk_modulus_gpa": 20.518, "shear_modulus_gpa": 9.93, "failures": [], "structure_from_the_learned_potential": {"cubic_cell_side_angstrom": 14.194, "positions_angstrom": {"As": [[8.741, 0.614, 12.423], [0.366, 6.629, 4.916], [4.25, 11.48, 14.161], [8.516, 12.366, 2.815], [12.573, 2.609, 4.092]], "Ge": [[10.251, 0.01, 0.071], [10.834, 13.269, 8.001], [4.112, 0.147, 12.429], [9.196, 10.916, 0.946], [4.575, 0.867, 5.762], [10.372, 0.641, 10.632], [3.516, 2.781, 13.811], [12.113, 5.21, 14.144], [13.148, 13.13, 3.83], [10.642, 3.266, 0.223], [13.164, 11.071, 1.255], [0.107, 4.003, 6.435], [5.523, 6.635, 10.792], [13.469, 8.123, 1.689], [6.837, 4.182, 8.869], [5.671, 8.659, 4.398], [13.709, 1.125, 9.357], [8.227, 4.837, 2.314], [9.84, 7.046, 9.363]], "In": [[13.555, 9.932, 5.29], [1.973, 9.482, 11.216], [7.581, 6.019, 5.881], [2.22, 12.638, 3.04], [7.836, 8.132, 0.876], [4.887, 5.546, 1.924], [6.596, 14.165, 8.43], [1.268, 5.157, 0.829], [8.88, 10.12, 8.198], [6.311, 11.8, 5.297], [3.563, 2.505, 8.646], [3.651, 8.754, 7.493], [2.52, 2.772, 3.548], [13.825, 7.206, 12.32], [13.622, 7.561, 8.387], [13.58, 11.692, 10.073], [4.985, 10.789, 10.298]], "Se": [[2.671, 10.797, 9.023], [6.285, 3.683, 2.962], [9.294, 0.857, 8.458], [9.958, 3.256, 2.475], [6.878, 0.262, 5.72], [2.488, 12.817, 13.206], [10.026, 8.975, 1.931], [7.747, 9.627, 4.912], [10.942, 12.453, 10.288], [12.129, 1.434, 0.183], [2.599, 5.369, 3.21], [6.185, 2.144, 9.902], [8.83, 2.947, 12.863], [11.886, 11.125, 3.486], [1.332, 7.094, 10.376], [12.929, 14.169, 7.41], [0.79, 13.786, 10.578], [7.894, 5.678, 0.113], [11.884, 5.879, 9.461], [4.213, 9.505, 12.607], [8.904, 6.521, 3.768], [11.422, 0.443, 4.254], [8.02, 5.636, 10.439], [12.477, 7.488, 5.776], [4.025, 10.243, 5.264], [2.816, 2.022, 11.618], [1.235, 7.772, 0.194], [13.17, 10.12, 8.028], [0.026, 13.469, 1.722], [5.756, 13.172, 11.168], [8.064, 3.763, 6.955], [5.781, 8.472, 9.139], [12.048, 2.285, 10.592], [1.017, 8.62, 3.625], [9.754, 9.142, 10.453], [7.632, 10.229, 13.523], [5.384, 8.148, 2.043], [11.883, 3.587, 6.142], [2.908, 10.564, 1.716], [10.094, 11.714, 6.466], [3.903, 5.097, 13.678], [11.402, 7.231, 13.193], [1.623, 2.376, 1.012], [13.968, 4.508, 12.821], [13.042, 5.587, 2.173], [8.519, 0.26, 1.661], [9.243, 7.7, 7.166], [1.712, 6.926, 7.006], [3.729, 14.068, 7.737], [0.777, 12.399, 5.267], [5.114, 6.757, 5.66], [4.661, 5.205, 8.841], [6.639, 11.546, 8.157], [5.278, 1.261, 0.002], [3.927, 0.463, 3.463], [0.576, 1.899, 5.083], [11.114, 11.97, 13.99], [6.169, 12.053, 2.652], [13.909, 10.227, 12.187], [0.822, 3.062, 8.762], [4.144, 3.153, 5.992]]}}, "structure_relaxed_by_dft": {"cubic_cell_side_angstrom": 14.3, "positions_angstrom": {"As": [[8.714, 0.628, 12.569], [0.163, 6.598, 4.992], [4.215, 11.59, 14.271], [8.546, 12.376, 2.733], [12.648, 2.552, 4.026]], "Ge": [[10.284, 14.294, 0.041], [10.918, 13.284, 8.038], [4.159, 0.215, 12.552], [9.246, 10.985, 0.808], [4.652, 0.807, 5.663], [10.259, 0.567, 10.689], [3.58, 2.822, 14.062], [12.215, 5.223, 14.197], [13.288, 13.162, 3.761], [10.729, 3.275, 0.156], [13.492, 10.959, 1.345], [13.977, 4.184, 6.593], [5.814, 6.649, 10.837], [13.691, 8.257, 1.788], [7.042, 4.136, 8.916], [5.72, 8.752, 4.495], [13.593, 1.217, 9.41], [8.294, 4.874, 2.292], [10.006, 7.061, 9.335]], "In": [[13.72, 10.013, 5.422], [1.948, 9.658, 11.302], [7.656, 6.027, 5.868], [2.26, 12.743, 3.082], [7.876, 8.161, 0.954], [4.861, 5.628, 2.134], [6.502, 0.012, 8.405], [1.261, 5.212, 0.915], [8.938, 10.174, 8.308], [6.367, 11.915, 5.346], [3.421, 2.448, 8.767], [3.695, 8.792, 7.649], [2.561, 2.853, 3.721], [13.968, 7.28, 12.473], [13.816, 7.675, 8.446], [13.672, 11.867, 10.271], [5.047, 10.932, 10.421]], "Se": [[2.736, 10.979, 9.164], [6.369, 3.782, 3.094], [9.313, 0.704, 8.456], [9.99, 3.233, 2.409], [7.0, 0.263, 5.68], [2.501, 13.002, 13.305], [10.118, 9.07, 1.845], [7.813, 9.722, 4.939], [10.98, 12.526, 10.35], [12.182, 1.408, 0.174], [2.541, 5.478, 3.317], [6.607, 2.116, 10.053], [8.928, 2.981, 12.889], [12.094, 11.125, 3.446], [1.354, 7.226, 10.504], [12.976, 14.277, 7.458], [0.646, 14.079, 10.706], [7.985, 5.722, 0.097], [12.06, 5.886, 9.377], [4.203, 9.652, 12.725], [8.984, 6.582, 3.735], [11.56, 0.347, 4.241], [8.305, 5.606, 10.455], [12.485, 7.558, 5.84], [4.097, 10.349, 5.336], [2.935, 2.157, 11.848], [1.288, 7.836, 0.222], [13.426, 10.269, 8.209], [0.096, 13.509, 1.687], [5.778, 13.357, 11.237], [8.166, 3.751, 6.926], [5.923, 8.633, 9.352], [11.865, 2.273, 10.654], [1.017, 8.612, 3.655], [9.907, 9.112, 10.5], [7.59, 10.214, 13.618], [5.429, 8.222, 2.127], [11.69, 3.504, 5.989], [2.839, 10.639, 1.701], [10.252, 11.667, 6.526], [3.965, 5.148, 13.95], [11.471, 7.196, 13.152], [1.682, 2.452, 1.168], [14.142, 4.547, 12.946], [13.057, 5.626, 2.127], [8.603, 0.226, 1.698], [9.277, 7.771, 7.187], [1.708, 6.978, 7.012], [3.892, 13.877, 7.503], [0.798, 12.644, 5.269], [5.192, 6.848, 5.776], [4.963, 5.265, 8.89], [6.729, 11.654, 8.226], [5.346, 1.261, 0.057], [3.951, 0.46, 3.393], [0.492, 2.144, 5.232], [11.086, 12.097, 13.978], [6.194, 12.063, 2.651], [14.032, 10.395, 12.408], [0.441, 3.215, 8.806], [4.207, 3.102, 5.876]]}}, "run_times": ["melt and quench on a learned NEP in LAMMPS, and an anneal on PET-MAD-S 1.6, 6 runs (98 to 102 atoms): 917 to 1,437 s each on 4 vCPUs (AMD EPYC).", "r²SCAN+rVV10 relaxation in VASP, 6 runs (98 to 102 atoms): 378 to 1,406 s each on 16 vCPUs (AMD EPYC, Intel Xeon).", "r²SCAN response to a field in VASP, 4 runs (98 to 102 atoms): 1,190 to 2,074 s each on 16 vCPUs (AMD EPYC).", "r²SCAN+rVV10 force constants in VASP, 4 runs (98 to 102 atoms): 348 to 675 s each on 16 vCPUs (AMD EPYC).", "r²SCAN+rVV10 elastic constants in VASP, 6 runs (98 to 102 atoms): 698 to 1,066 s each on 16 vCPUs (AMD EPYC).", "HSE06 levels in VASP, 4 runs (98 to 102 atoms): 183 to 258 s each on 16 vCPUs (AMD EPYC, Intel Xeon).", "r²SCAN optical spectrum in VASP, 4 runs (98 to 102 atoms): 306 to 493 s each on 16 vCPUs (AMD EPYC, Intel Xeon)."]}